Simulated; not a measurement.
{"series": "Core levels after adsorption of the compounds MCl4 on TiN(111), with a full layer of NH in the places of the next N", "what_changes": "the central atom M", "about": "These values are gathered from the members' own records, and the series may have further members that aren't given here. A pair of members is compared in the methods that have both. The methods disagree on it if two put it in opposite orders, each by more than any stated margin, and it's otherwise too close to tell if one is within that margin. Signs are counted likewise. A percentage is null where the mean size is within the margin. Agreement between methods doesn't show that they're right.", "quantities": [{"quantity": "shift of the named atom's line from the free molecule's, in eV", "methods_and_checks": ["Plane-wave PAW DFT in VASP 6.6.1, as the difference of total energies with and without a core hole, corrected on a surface for the hole's periodic images. Each functional takes the same structure, which r²SCAN+rVV10 in our DFT code relaxed, mostly from a learned potential's proposal. Each element's binding energies are tied to one measured line, so the functionals' agreement on their size shows little, and it's their changes between members that test them. The runs have a frozen core, and on our test molecules r²SCAN's 2p shifts of Al, Si, P and S were on average 6 to 7% larger than all-electron PySCF's, by up to 0.6 eV, and some metals' were off by as large a share or more. A small shift whose initial- and final-state parts nearly cancel can be off by a larger one. A member with unlike atoms of an element gives the sort that its note names. Unless the quantity names an element, that atom can be of another element from one member to the next, as the one that binds comes first. Outside metals each face has its own zero, its vacuum level, so a change of binding energy between faces includes that of their potentials, and spectra wouldn't show it as it stands. Members can differ in their site and coverage, and their own records have the known errors."], "members": [{"member": "ZrCl4", "note": "3d5/2 of Zr in ZrCl4, bonded to 4 Cl, and to 3 N of the surface; counted from free ZrCl4's Zr bonded to 4 Cl; its sort is unchecked against measurements", "r²SCAN": -5.4, "RPBE": -5.36, "PBEsol": -5.26}, {"member": "HfCl4", "note": "4f7/2 of Hf in HfCl4, bonded to 4 Cl, and to 2 N of the surface; counted from free HfCl4's Hf bonded to 4 Cl; its sort is unchecked against measurements", "r²SCAN": -5.18, "RPBE": -5.16, "PBEsol": -5.1}], "agreement": {"margin": 0.1, "all methods": {"on_each_member's_sign": {"agree": 2, "disagree": 0}, "on_each_pair's_order": {"agree": 1, "disagree": 0}}, "RPBE against r²SCAN": {"on_each_member's_sign": {"agree": 2, "disagree": 0}, "on_each_pair's_order": {"agree": 1, "disagree": 0}, "mean_difference": 0.03, "mean_absolute_difference_as_percent_of_the_mean_size": 0.6, "mean_absolute_difference_in_changes_between_members_as_percent_of_their_mean_size": 9.1}, "PBEsol against r²SCAN": {"on_each_member's_sign": {"agree": 2, "disagree": 0}, "on_each_pair's_order": {"agree": 1, "disagree": 0}, "mean_difference": 0.11, "mean_absolute_difference_as_percent_of_the_mean_size": 2.1, "mean_absolute_difference_in_changes_between_members_as_percent_of_their_mean_size": 27.3}}}, {"quantity": "Cl 2p3/2 binding energy from the Fermi level, in eV", "methods_and_checks": ["Plane-wave PAW DFT in VASP 6.6.1, as the difference of total energies with and without a core hole, corrected on a surface for the hole's periodic images. Each functional takes the same structure, which r²SCAN+rVV10 in our DFT code relaxed, mostly from a learned potential's proposal. Each element's binding energies are tied to one measured line, so the functionals' agreement on their size shows little, and it's their changes between members that test them. The runs have a frozen core, and on our test molecules r²SCAN's 2p shifts of Al, Si, P and S were on average 6 to 7% larger than all-electron PySCF's, by up to 0.6 eV, and some metals' were off by as large a share or more. A small shift whose initial- and final-state parts nearly cancel can be off by a larger one. A member with unlike atoms of an element gives the sort that its note names. Unless the quantity names an element, that atom can be of another element from one member to the next, as the one that binds comes first. Outside metals each face has its own zero, its vacuum level, so a change of binding energy between faces includes that of their potentials, and spectra wouldn't show it as it stands. Members can differ in their site and coverage, and their own records have the known errors."], "members": [{"member": "ZrCl4", "note": "2p3/2 of Cl in ZrCl4, bonded to Zr; its sort is unchecked against measurements", "r²SCAN": 197.94, "RPBE": 197.9, "PBEsol": 197.96}, {"member": "HfCl4", "note": "2p3/2 of Cl in HfCl4, bonded to Hf; its sort is unchecked against measurements", "r²SCAN": 198.06, "RPBE": 198.03, "PBEsol": 198.08}], "agreement": {"margin": 0.1, "all methods": {"on_each_member's_sign": {"agree": 2, "disagree": 0}, "on_each_pair's_order": {"agree": 1, "disagree": 0}}, "RPBE against r²SCAN": {"on_each_member's_sign": {"agree": 2, "disagree": 0}, "on_each_pair's_order": {"agree": 1, "disagree": 0}, "mean_difference": -0.035, "mean_absolute_difference_as_percent_of_the_mean_size": 0.0, "mean_absolute_difference_in_changes_between_members_as_percent_of_their_mean_size": 8.3}, "PBEsol against r²SCAN": {"on_each_member's_sign": {"agree": 2, "disagree": 0}, "on_each_pair's_order": {"agree": 1, "disagree": 0}, "mean_difference": 0.02, "mean_absolute_difference_as_percent_of_the_mean_size": 0.0, "mean_absolute_difference_in_changes_between_members_as_percent_of_their_mean_size": 0.0}}}, {"quantity": "shift from the substrate's own line, of a surface atom that the species has changed, in eV", "methods_and_checks": ["Plane-wave PAW DFT in VASP 6.6.1, as the difference of total energies with and without a core hole, corrected on a surface for the hole's periodic images. Each functional takes the same structure, which r²SCAN+rVV10 in our DFT code relaxed, mostly from a learned potential's proposal. Each element's binding energies are tied to one measured line, so the functionals' agreement on their size shows little, and it's their changes between members that test them. The runs have a frozen core, and on our test molecules r²SCAN's 2p shifts of Al, Si, P and S were on average 6 to 7% larger than all-electron PySCF's, by up to 0.6 eV, and some metals' were off by as large a share or more. A small shift whose initial- and final-state parts nearly cancel can be off by a larger one. A member with unlike atoms of an element gives the sort that its note names. Unless the quantity names an element, that atom can be of another element from one member to the next, as the one that binds comes first. Outside metals each face has its own zero, its vacuum level, so a change of binding energy between faces includes that of their potentials, and spectra wouldn't show it as it stands. Members can differ in their site and coverage, and their own records have the known errors."], "members": [{"member": "ZrCl4", "note": "1s of surface N bonded to H and 3 Ti, and to Zr of the species; its sort is unchecked against measurements", "r²SCAN": -0.37, "RPBE": -0.42, "PBEsol": -0.47}, {"member": "HfCl4", "note": "1s of surface N bonded to H and 3 Ti, and to Hf of the species; its sort is unchecked against measurements", "r²SCAN": -0.29, "RPBE": -0.34, "PBEsol": -0.39}], "agreement": {"margin": 0.1, "all methods": {"on_each_member's_sign": {"agree": 2, "disagree": 0}, "on_each_pair's_order": {"agree": 0, "disagree": 0, "too_close_to_tell": 1}}, "RPBE against r²SCAN": {"on_each_member's_sign": {"agree": 2, "disagree": 0}, "on_each_pair's_order": {"agree": 0, "disagree": 0, "too_close_to_tell": 1}, "mean_difference": -0.05, "mean_absolute_difference_as_percent_of_the_mean_size": 15.2, "mean_absolute_difference_in_changes_between_members_as_percent_of_their_mean_size": null}, "PBEsol against r²SCAN": {"on_each_member's_sign": {"agree": 2, "disagree": 0}, "on_each_pair's_order": {"agree": 0, "disagree": 0, "too_close_to_tell": 1}, "mean_difference": -0.1, "mean_absolute_difference_as_percent_of_the_mean_size": 30.3, "mean_absolute_difference_in_changes_between_members_as_percent_of_their_mean_size": null}}}]}